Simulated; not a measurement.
{"property": "hyperfine couplings of a paramagnetic defect, as ESR and ENDOR would see them", "host": "monoclinic HfO₂", "formula": "HfO2", "defect": "Sn on a site of Hf next to an interstitial O", "symbol": "Sn_Hf–O_i", "charge": 1, "spin_S": "1/2", "method": "Every coupling is calculated by DFT, and not measured, in the plane-wave PAW program VASP 6.6.1 (a patched build), with the tensors as in Szász, Hornos, Marsman and Gali (Phys. Rev. B 88, 075202). Each is under its method's name: the screened hybrid HSE06; DD-PBE0, an unscreened hybrid with a share of 1/ε∞ = 0.22 of exact exchange (with ε∞ from r²SCAN in our DFT code); the meta-GGA r²SCAN; or the GGA PBEsol. With less exact exchange a trapped carrier tends to spread further. The cell has 144 sites, on r²SCAN's lattice from our DFT code, with the Γ point alone, a cutoff of 400 eV and the PAW files Hf_sv, O and Sn_d_GW. The starting structure and the spin came from an earlier search over sites, shapes and spins, in r²SCAN and HSE06 in our DFT code. HSE06 relaxed it at that spin, aiming at forces under 0.05 eV/Å. Each method was then made self-consistent at that one structure and spin, from HSE06's orbitals. The contact term includes VASP's perturbative term for the core's polarisation at O, which VASP finds with a GGA's potential in every method. It leaves out the frozen core's polarisation at Hf and Sn. No quadrupole coupling is given for Hf, as the field gradient there depends too much on the PAW file or on spin–orbit coupling. The calculation is scalar-relativistic, with no spin–orbit coupling, and so has no g shift and no orbital term. It has no vibrations either. Nuclear spins, moments and abundances are from EasySpin's table, after Stone (IAEA INDC(NDS)-0658 and 0650).", "lab_check": "For nuclei other than transition-metal guests' own, the method passed its check against 73 measured couplings of 45 centres: HSE06's median error in a coupling's size was 7%, with 65 within 30%. DD-PBE0's was 7%, r²SCAN's 10% and PBEsol's 19%. HSE06's median error in 16 measured quadrupole couplings' sizes was 8%, and 58 of 71 centres had the point group of their source's model. Signs weren't checked, and many of the measured values were read from abstracts or from others' tables. Another 8 measured centres have no finished calculation.", "known_error": "In tests in HSE06 on a few centres, the largest coupling of the atom with the most spin changed by up to 7% in a cell twice as large (5 centres, in SiC, AlN, Si₃N₄ and HfO₂), by up to 3% with a higher cutoff and finer grids (9 centres), and by under 1% when relaxed further (10). In the first two of those tests, weaker couplings changed by up to 11% and 6%. All of those were at the Γ point. For five more centres in smaller cells of InGaZnO₄, In₂O₃ and ZnO, three of them at a mean-value point, the higher cutoff and finer grids changed none by over 4%. In narrower gaps the spin reaches further, and the errors are larger: for Se⁺ in Si, in PBEsol, 512 sites on a mesh changed the nearest Si's coupling by about 20%, and a weaker one by over a factor of two. Each PAW file was tested on a few small radicals or free ions, against all-electron X2C in PySCF in the same functional, with the coupling's operator by our own code. Each isotope below has VASP's error in a for the worst test with s-like spin, and for the worst with pure p or d spin, whose a comes from polarisation alone, where there was such a test. Those errors are percentages of the all-electron HSE06 value, and a positive one lies on the side away from zero. With p or d spin, much of r²SCAN's and PBEsol's difference from HSE06 in a is this error in the core's treatment, so b and the atoms' spins compare the functionals more fairly. The field gradients weren't tested in that way. Quadrupole couplings of B, Zn, Ga, Ge and In may be somewhat off. Searching 61 defects again, with three times the random moves, found a lower state at 7 of their 183 stable charges (4%).", "definitions": "Couplings are for H = S·A·I, with the state's whole spin S, and include the sign of the isotope's magnetic moment. The isotropic part a is the contact term. The axial part b is half of the dipolar principal value of largest size, so an axial tensor has a + 2b along its axis and a − b across it. At g = 2, 28.0 MHz splits a line by 1 mT. Vzz is the electric field gradient's principal value of largest size, and η is |Vxx − Vyy|/|Vzz|. In the methods other than HSE06, b and Vzz are from the principal values whose axes lie nearest to HSE06's. An atom's spin is the net spin, in electrons, of all the space that is nearer to it than to any other atom, so a vacancy's is shared among its neighbours. The parts by angular momentum are those within its PAW sphere, which misses much of a diffuse orbital and can take in some of a neighbour's. Places are in Å from the defect's middle. They and the axes are in the Cartesian frame of the primitive cell below. A small v is a vacancy.", "structure_in_HSE06": {"in_words": "One O lies between the sites, with 1 O at 1.37 Å and 2 Hf at 2.16 to 2.55 Å. One Sn lies on a 7-fold site of Hf, with 7 O at 2.03 to 2.40 Å. Those two atoms are 2.84 Å apart.", "atoms_as_element_x_y_z_spin": ["O -0.60 -1.04 -0.76 0.55", "Sn 0.60 1.04 0.76 0.00", "O -0.33 0.19 -1.29 0.15", "O 1.25 2.41 2.11 0.00", "O -0.60 -0.44 1.48 0.07", "O -1.13 2.03 0.32 0.01", "O 2.00 -0.17 -0.30 0.00", "O 1.63 2.46 -0.51 0.00", "Hf 1.12 -1.37 -2.02 -0.01", "O -0.59 -2.50 -2.38 0.21", "O 1.75 -0.11 2.34 0.00", "O -1.12 -3.17 0.38 0.00", "Hf -2.27 -1.62 1.09 0.00", "O -3.01 -0.13 -0.29 0.00", "O 1.73 -2.74 -0.55 0.00", "Hf -2.07 1.46 -1.52 0.00"]}, "spin_on_all_atoms_by_element": {"HSE06": {"Hf": -0.02, "O": 1.02, "Sn": 0.0}, "DD-PBE0": {"Hf": -0.02, "O": 1.02, "Sn": 0.0}, "r²SCAN": {"Hf": -0.02, "O": 1.02, "Sn": 0.0}, "PBEsol": {"Hf": -0.01, "O": 1.01, "Sn": 0.01}}, "isotopes": {"¹⁷O": {"I": "5/2", "γ/2π_MHz/T": -5.774, "Q_barn": -0.0256, "natural_abundance_percent": 0.038, "tests_on_radicals": {"with s-like spin": {"all_electron_a_in_HSE06_MHz": -275, "VASP's_error_percent": {"HSE06": 3, "r²SCAN": 15, "PBEsol": 6}}, "with pure p spin": {"all_electron_a_in_HSE06_MHz": -58.8, "VASP's_error_percent": {"HSE06": 5, "r²SCAN": 69, "PBEsol": 19}}, "VASP's_error_in_b_in_HSE06_percent": 2}}, "¹¹⁹Sn": {"I": "1/2", "γ/2π_MHz/T": -15.966, "natural_abundance_percent": 8.59, "tests_on_radicals": {"with s-like spin": {"all_electron_a_in_HSE06_MHz": -4108, "VASP's_error_percent": {"HSE06": -2, "r²SCAN": -3, "PBEsol": 4}}, "with pure p spin": {"all_electron_a_in_HSE06_MHz": -1134, "VASP's_error_percent": {"HSE06": -9, "r²SCAN": -22, "PBEsol": 8}}, "VASP's_error_in_b_in_HSE06_percent": 0}}, "¹⁷⁷Hf": {"I": "7/2", "γ/2π_MHz/T": 1.728, "Q_barn": 3.37, "natural_abundance_percent": 18.6, "tests_on_radicals": {"with pure d spin": "none", "with s-like spin": {"all_electron_a_in_HSE06_MHz": 511, "VASP's_error_percent": {"HSE06": 10, "r²SCAN": 10, "PBEsol": 12}}, "VASP's_error_in_b_in_HSE06_percent": -7}}}, "about_the_shells": "No symmetry was imposed on the runs. The approximate point group has those of the crystal's operations that keep the nearby atoms within 0.07 Å (0.2 Å in a flexible network, if its bonds match), and the main spins and their couplings within 15%, in HSE06 or on a mesh if one was run. Spins and tensors are averaged over it, since the supercell and its k-point often have less symmetry than the defect. Where they split like nuclei by more than that, the group found is too low. A shell is the nuclei of one element that lie about as far from the defect's middle and whose principal values match within about 5% of the largest, by symmetry or by chance. Its values are their mean, and its place, neighbours and axis are those of one of them. Only the defect's own atoms, those with the most spin and the most strongly coupled are given, and none that lies nearly as close to the defect's image in the next cell. The values are for one frozen structure, whose spin can be gathered on fewer atoms than ESR finds. A real centre that hops or tunnels between like distortions shows their average, and one on another of the host's sites may differ.", "approximate_point_group": "C1", "shells": [{"nucleus": "¹⁷O", "count": 1, "role": "the defect's own and the one with the most spin in HSE06", "place_Å": "-0.60 -1.04 -0.76", "neighbours": "1 O at 1.37 Å and 2 Hf at 2.16 to 2.55 Å", "spin_on_each_atom": {"HSE06": 0.551, "DD-PBE0": 0.54, "r²SCAN": 0.497, "PBEsol": 0.453}, "spin_in_its_sphere_in_HSE06": {"s": 0.009, "p": 0.501}, "isotropic_a_MHz": {"HSE06": -48.0, "DD-PBE0": -43.9, "r²SCAN": -69.8, "PBEsol": -23.1}, "core's_part_of_a_in_HSE06_MHz": 88.0, "axial_b_MHz": {"HSE06": -102, "DD-PBE0": -100, "r²SCAN": -93.2, "PBEsol": -82.5}, "principal_values_in_HSE06_MHz": [-252, 55.2, 53.3], "axis_of_b_in_HSE06": "0.24 0.36 0.90", "quadrupole_coupling_eQVzz/h_MHz": {"HSE06": 14.4, "DD-PBE0": 14.2, "r²SCAN": 13.5, "PBEsol": 12.4}, "η_in_HSE06": 0.98}, {"nucleus": "¹¹⁹Sn", "count": 1, "role": "the defect's own", "place_Å": "0.60 1.04 0.76", "from_the_nearest_atom_with_the_most_spin_Å": 2.84, "neighbours": "7 O at 2.03 to 2.40 Å", "spin_on_each_atom": {"HSE06": 0.002, "DD-PBE0": 0.002, "r²SCAN": 0.003, "PBEsol": 0.005}, "spin_in_its_sphere_in_HSE06": {"p": 0.001, "d": 0.001}, "isotropic_a_MHz": {"HSE06": -6.55, "DD-PBE0": -10.7, "r²SCAN": -20.4, "PBEsol": -62.3}, "axial_b_MHz": {"HSE06": -5.95, "DD-PBE0": -6.15, "r²SCAN": -6.72, "PBEsol": -8.08}, "principal_values_in_HSE06_MHz": [-18.4, -2.09, 0.88], "axis_of_b_in_HSE06": "0.33 0.58 0.74"}, {"nucleus": "¹⁷O", "count": 1, "place_Å": "-0.59 -2.50 -2.38", "from_the_nearest_atom_with_the_most_spin_Å": 2.18, "neighbours": "3 Hf at 2.07 to 2.13 Å and 1 O at 2.18 Å", "spin_on_each_atom": {"HSE06": 0.208, "DD-PBE0": 0.21, "r²SCAN": 0.218, "PBEsol": 0.214}, "spin_in_its_sphere_in_HSE06": {"s": 0.006, "p": 0.183}, "isotropic_a_MHz": {"HSE06": -35.3, "DD-PBE0": -33.6, "r²SCAN": -42.9, "PBEsol": -23.6}, "core's_part_of_a_in_HSE06_MHz": 30.3, "axial_b_MHz": {"HSE06": -35.5, "DD-PBE0": -35.7, "r²SCAN": -36.6, "PBEsol": -34.2}, "principal_values_in_HSE06_MHz": [-106, 0.36, -0.02], "axis_of_b_in_HSE06": "-0.20 0.70 0.69", "quadrupole_coupling_eQVzz/h_MHz": {"HSE06": -2.23, "DD-PBE0": -2.28, "r²SCAN": -2.4, "PBEsol": -2.3}, "η_in_HSE06": 0.48}, {"nucleus": "¹⁷O", "count": 1, "place_Å": "-0.33 0.19 -1.29", "from_the_nearest_atom_with_the_most_spin_Å": 1.37, "neighbours": "1 O at 1.37 Å, 2 Hf at 2.16 to 2.26 Å and 1 Sn at 2.40 Å", "spin_on_each_atom": {"HSE06": 0.153, "DD-PBE0": 0.154, "r²SCAN": 0.152, "PBEsol": 0.154}, "spin_in_its_sphere_in_HSE06": {"s": 0.003, "p": 0.126}, "isotropic_a_MHz": {"HSE06": -18.6, "DD-PBE0": -17.0, "r²SCAN": -24.1, "PBEsol": -9.13}, "core's_part_of_a_in_HSE06_MHz": 23.0, "axial_b_MHz": {"HSE06": -31.3, "DD-PBE0": -31.2, "r²SCAN": -29.8, "PBEsol": -28.3}, "principal_values_in_HSE06_MHz": [-81.2, 15.6, 9.91], "axis_of_b_in_HSE06": "0.25 0.40 0.88", "quadrupole_coupling_eQVzz/h_MHz": {"HSE06": -15.5, "DD-PBE0": -15.4, "r²SCAN": -15.3, "PBEsol": -14.2}, "η_in_HSE06": 0.25}, {"nucleus": "¹⁷O", "count": 1, "place_Å": "-0.60 -0.44 1.48", "from_the_nearest_atom_with_the_most_spin_Å": 2.32, "neighbours": "1 Sn at 2.03 Å, 2 Hf at 2.08 to 2.13 Å and 1 O at 2.32 Å", "spin_on_each_atom": {"HSE06": 0.067, "DD-PBE0": 0.069, "r²SCAN": 0.082, "PBEsol": 0.088}, "spin_in_its_sphere_in_HSE06": {"s": 0.002, "p": 0.06}, "isotropic_a_MHz": {"HSE06": -14.4, "DD-PBE0": -13.7, "r²SCAN": -17.5, "PBEsol": -10.2}, "core's_part_of_a_in_HSE06_MHz": 10.0, "axial_b_MHz": {"HSE06": -12.2, "DD-PBE0": -12.4, "r²SCAN": -14.2, "PBEsol": -14.3}, "principal_values_in_HSE06_MHz": [-38.8, -2.36, -2.01], "axis_of_b_in_HSE06": "-0.08 0.46 0.89", "quadrupole_coupling_eQVzz/h_MHz": {"HSE06": -4.2, "DD-PBE0": -4.17, "r²SCAN": -3.87, "PBEsol": -3.81}, "η_in_HSE06": 0.38}, {"nucleus": "¹⁷⁷Hf", "count": 1, "place_Å": "1.12 -1.37 -2.02", "from_the_nearest_atom_with_the_most_spin_Å": 2.16, "neighbours": "8 O at 2.09 to 2.27 Å", "spin_on_each_atom": {"HSE06": -0.013, "DD-PBE0": -0.013, "r²SCAN": -0.013, "PBEsol": -0.01}, "spin_in_its_sphere_in_HSE06": {"p": -0.001, "d": -0.014}, "isotropic_a_MHz": {"HSE06": -16.4, "DD-PBE0": -15.8, "r²SCAN": -15.4, "PBEsol": -12.5}, "axial_b_MHz": {"HSE06": -0.51, "DD-PBE0": -0.49, "r²SCAN": -0.47, "PBEsol": -0.35}, "principal_values_in_HSE06_MHz": [-17.4, -16.3, -15.5], "axis_of_b_in_HSE06": "0.90 0.08 -0.43"}, {"nucleus": "¹⁷O", "count": 1, "place_Å": "-1.13 2.03 0.32", "from_the_nearest_atom_with_the_most_spin_Å": 3.3, "neighbours": "1 Sn at 2.05 Å and 2 Hf at 2.07 to 2.15 Å", "spin_on_each_atom": {"HSE06": 0.011, "DD-PBE0": 0.012, "r²SCAN": 0.014, "PBEsol": 0.017}, "spin_in_its_sphere_in_HSE06": {"s": 0.001, "p": 0.01}, "isotropic_a_MHz": {"HSE06": -3.98, "DD-PBE0": -4.01, "r²SCAN": -5.04, "PBEsol": -4.84}, "core's_part_of_a_in_HSE06_MHz": 1.62, "axial_b_MHz": {"HSE06": -2.18, "DD-PBE0": -2.24, "r²SCAN": -2.54, "PBEsol": -2.84}, "principal_values_in_HSE06_MHz": [-8.34, -1.9, -1.71], "axis_of_b_in_HSE06": "-0.51 0.69 0.52", "quadrupole_coupling_eQVzz/h_MHz": {"HSE06": -4.04, "DD-PBE0": -4.02, "r²SCAN": -3.8, "PBEsol": -3.81}, "η_in_HSE06": 0.56}, {"nucleus": "¹⁷O", "count": 1, "place_Å": "-0.24 -3.14 -4.89", "from_the_nearest_atom_with_the_most_spin_Å": 4.65, "neighbours": "3 Hf at 2.03 to 2.11 Å", "spin_on_each_atom": {"HSE06": 0.014, "DD-PBE0": 0.014, "r²SCAN": 0.021, "PBEsol": 0.025}, "spin_in_its_sphere_in_HSE06": {"p": 0.012}, "isotropic_a_MHz": {"HSE06": -2.96, "DD-PBE0": -2.94, "r²SCAN": -4.78, "PBEsol": -3.1}, "core's_part_of_a_in_HSE06_MHz": 2.06, "axial_b_MHz": {"HSE06": -2.48, "DD-PBE0": -2.59, "r²SCAN": -3.59, "PBEsol": -4.09}, "principal_values_in_HSE06_MHz": [-7.93, -0.6, -0.35], "axis_of_b_in_HSE06": "-0.24 -0.21 0.95", "quadrupole_coupling_eQVzz/h_MHz": {"HSE06": -0.84, "DD-PBE0": -0.8, "r²SCAN": -0.64, "PBEsol": -0.56}, "η_in_HSE06": 0.55}], "agreement_between_methods": {"about": "Each is against HSE06. The overlap is 1 − Σ|s − s′|/Σ(|s| + |s′|) over all atoms, and is 1 where their spins are the same. The counts and the mean are over the shells above that have a principal value of 5 MHz or more in HSE06, and the mean is of the changes' sizes, in the principal value whose axis lies nearest to that of HSE06's largest. DD-PBE0 has nearly HSE06's share of exact exchange in this host, so their agreement is little test.", "DD-PBE0": {"overlap_of_the_atoms'_spins": 0.99, "shells_with_the_same_sign_of_a": "8 of 8", "same_strongest_shell": true, "mean_change_in_the_largest_principal_value_percent": 5}, "r²SCAN": {"overlap_of_the_atoms'_spins": 0.95, "shells_with_the_same_sign_of_a": "8 of 8", "same_strongest_shell": true, "mean_change_in_the_largest_principal_value_percent": 24}, "PBEsol": {"overlap_of_the_atoms'_spins": 0.91, "shells_with_the_same_sign_of_a": "8 of 8", "same_strongest_shell": true, "mean_change_in_the_largest_principal_value_percent": 60}}, "host_crystal": {"space_group": "P2_1/c", "primitive_cell_Å": ["5.1136 0.0000 -0.0068", "0.0000 5.1816 0.0000", "-0.8647 0.0000 5.2237"], "supercell_matrix": [[-1, 2, -1], [1, 2, 1], [2, -1, -1]], "nearest_image_Å": 12.4}, "run_times": ["a rough start in PBEsol or PBEsol+U, an HSE06 relaxation, and the couplings in HSE06 and then in the three other methods, in VASP (145 atoms): 13,155 s on 16 vCPUs (AMD EPYC)."]}